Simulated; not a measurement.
{"step": "Si–H → H in one of that atom's back bonds, in a cell of charge +1", "site": "a dangling bond on Si, backed by one Ge, one O and one Si", "place": "0.6 Å into the Si₀.₇₅Ge₀.₂₅ from interface 1, the upper (001) face of Si₀.₇₅Ge₀.₂₅ under SiO₂", "stack": "HfO₂/SiO₂ on Si₀.₇₅Ge₀.₂₅(001)", "series": ["H that leaves one passivated site, to end in a back bond (at H102, a dangling bond on Si, backed by one Ge, one O and one Si) in a stack of HfO₂/SiO₂ on Si₀.₇₅Ge₀.₂₅(001), by the charge", "the step X–H → H in one of that atom's back bonds, in a cell of charge +1 (X is the site's own atom), at the dangling bonds in a stack of HfO₂/SiO₂ on Si₀.₇₅Ge₀.₂₅(001)"], "model": "The clean cell has 289 atoms and is 10.9 × 10.9 Å in the plane. It repeats 16 Å of Si₀.₇₅Ge₀.₂₅, 6 Å of amorphous SiO₂, 10 Å of amorphous HfO₂ and 6 Å of amorphous SiO₂, with no vacuum. The cell is a periodic stack of 16 Å of Si₀.₇₅Ge₀.₂₅(001), at Si's r²SCAN lattice in the plane, and 10 Å of amorphous HfO₂, of about 9.5 g/cm³, with 6 Å of amorphous SiO₂ between them on each side. The alloy is ordered, and its outermost plane on each face is all Si. The channel's two faces have 24 Si–O and 4 Si–H bonds, and 2 Si–Si between their own atoms. The film has just enough oxygen to close every shell. The learned potentials NEP89 and PET-MAD melted the film and cooled it over about 160 ps, with restraints that kept the faces' chosen bonds, the layers and a small dipole, and kept it from crystallising. It was chosen from several such quenches for a clean gap and a weak field in the channel, in r²SCAN, as HfO₂/SiO₂ on Si(001), whose elements were then changed. r²SCAN made and undid 12 defects in it, to let it settle, and relaxed its atoms and its period. A real interface has many local structures, and this is only one model.", "method": "Plane-wave PAW DFT in our DFT code, with waves that fade out about a cutoff of 510 eV and end at 561, the one k-point (¼, ¼, ¼) and 0.01 eV of Gaussian smearing. A model of springs sketched routes for this step, with its possible partners and the sides from which they meet. PET-MAD and another learned potential followed those, and proposed 3 routes. The meta-GGA r²SCAN took a single point at each one's top, and relaxed the ends of each, with all atoms free in a fixed lattice. It ran a climbing-image nudged elastic band of five inner images on 1 of them. The screened hybrid HSE06 then relaxed that route's ends and band again. The values in the double range-separated hybrid HISS are single points on HSE06's structures. A charge's periodic images are removed by this study's own solution of Komsa and Pasquarello's model for layered dielectrics. A band edge is the bulk's in the same functional, lined up by the potential in its layer. Every functional's start, top and end were solved with a search for lower electronic states. This is one step at one site of one model, and another mechanism can be lower. The energies have no vibrations, tunnelling or temperature.", "known_errors": "Against 10 measured activation energies of H₂'s reaction with dangling bonds and of the H's loss, with zero-point terms, HSE06 was 0.35 eV off on average (16% of their size). That missed our marks, but beat predicting no change between like cases. The others' mean misses were: HISS 0.36 eV (17%), r²SCAN 0.39 eV (18%). At the Si and Ge of a channel, its barriers counted from H₂ in the gas were on average 0.33 eV too low (21%), and its energies to free an H atom 0.48 eV too high (18%). Some of the measured barriers count from H₂ dissolved in the oxide, which could move that first error by 0.1 eV (6%) either way. Those are all in Si, SiGe, SiC or SiO₂, and no other material's, passivant's or step's energy was checked. This stack's HSE06 barrier for holes from amorphous HfO₂ into amorphous SiO₂, as a mean over its interfaces, is 0.54 eV (53%) under the median of 2 laboratories' measurements. In 162 cases drawn at random, a wider search from another seed found a top over 0.1 eV lower in r²SCAN for 11, by up to 1.05 eV (65% of its barrier). In 124 cases, VASP's r²SCAN barrier on the same structures differed by 0.01 eV on average (0.9%).", "notes": ["In HSE06 and r²SCAN the end lies under 0.03 eV below the top, and so is hardly a minimum.", "In HSE06, HISS and r²SCAN the start has a hole in the stack's own bands, or on atoms further from the site. Its energy then may depend on this thin cell, so no barrier or reaction energy uses it."], "conventions": "The reaction energy is the end's less the start's. Each is this route's own local minimum, with the reactants or the products side by side, and their lowest form can lie well under it. Atoms keep their numbers in the clean stack, but for added ones and the site's own H, which follow those, and z runs across the layers. Each near atom is given in one periodic image, so a bond may cross the cell's edge. An IAO charge is an atom's charge in our DFT code's intrinsic atomic orbitals. This thin cell's gap is wider than the bulk's, so it can hold a carrier on atoms that it would leave in a thick layer.", "bonds_in_HSE06": {"broken": ["Si88–Si91"], "formed": ["Si88–H290"]}, "reverse_barrier_eV": {"HSE06": 0.02, "HISS": 0.05, "r²SCAN": 0.0}, "eV over the neutral passivated site alone and a hole at the valence edge of Si₀.₇₅Ge₀.₂₅": {"top": {"HSE06": 2.08, "HISS": 2.1, "r²SCAN": 2.19}, "end": {"HSE06": 2.05, "HISS": 2.05, "r²SCAN": 2.19}}, "paths": {"HSE06": {"distance_along_it_angstrom": [0.0, 0.34, 0.77, 1.17, 1.55, 1.95, 2.26], "uncorrected_energy_eV": [0.0, 0.03, 0.24, 0.72, 1.56, 1.9, 1.88], "lengths_angstrom": {"Si88–Si91": [2.32, 2.31, 2.29, 2.32, 2.53, 2.78, 2.96], "Si88–H290": [3.15, 3.06, 2.79, 2.42, 2.11, 1.8, 1.65]}}, "r²SCAN": {"distance_along_it_angstrom": [0.0, 0.38, 0.77, 1.21, 1.6, 1.98, 2.2], "uncorrected_energy_eV": [0.0, 0.05, 0.24, 0.82, 1.72, 2.01, 2.0], "lengths_angstrom": {"Si88–Si91": [2.33, 2.31, 2.3, 2.35, 2.59, 2.84, 2.96], "Si88–H290": [3.16, 3.04, 2.78, 2.37, 2.06, 1.78, 1.67]}}}, "hydrogen's_vibrations_in_r²SCAN": {"moving_atoms_with_all_others_held": ["H290"], "harmonic_modes_per_cm": {"start": [677, 792, 2208], "top": [308, 709, 1703], "end": [616, 885, 1594]}, "note": "The top's unstable mode needs atoms that are held here, so it isn't among these, and the top's zero-point term keeps a mode too many.", "zero_point_energy_to_add_eV": {"barrier": {"H": -0.059, "D": -0.042}, "reverse_barrier": {"H": -0.023, "D": -0.016}, "reaction_energy": {"H": -0.036, "D": -0.026}}}, "electrons_in_HSE06": {"gap of Si₀.₇₅Ge₀.₂₅, eV": 0.91, "start": {"iao_charges": {"H290": -0.1, "Si91": 0.7, "Si88": -0.14}, "hirshfeld_spins": {"Si27": 0.02, "Ge17": 0.02, "Ge23": 0.02, "Si29": 0.02}}, "top": {"iao_charges": {"H290": -0.06, "Si91": 0.78, "Si88": 0.03}, "hirshfeld_spins": {"Si91": 0.4, "Si88": 0.15}, "localised orbitals over the valence edge of Si₀.₇₅Ge₀.₂₅": [{"eV": 0.37, "spin": "down", "filling": 0.0, "largest_shares": {"Si91": 0.23, "Si88": 0.18, "H290": 0.11, "Ge81": 0.05}}]}, "end": {"iao_charges": {"H290": -0.1, "Si91": 0.8, "Si88": 0.08}, "hirshfeld_spins": {"Si91": 0.44, "Ge81": 0.11, "Si88": 0.09}, "localised orbitals over the valence edge of Si₀.₇₅Ge₀.₂₅": [{"eV": 0.4, "spin": "down", "filling": 0.0, "largest_shares": {"Si91": 0.27, "Si88": 0.12, "H290": 0.1, "Ge81": 0.1}}]}}, "ends_in_HSE06": {"start": [{"atom": "H290", "bonds_angstrom": {"Si91": 1.475}}, {"atom": "Si91", "bonds_angstrom": {"H290": 1.475, "O97": 1.656, "Si88": 2.324, "Ge81": 2.341}, "bond_angles_degrees": [107.0, 107.4, 107.5, 110.2, 112.2, 112.6]}, {"atom": "Si88", "bonds_angstrom": {"Si91": 2.324, "Si75": 2.353, "Si96": 2.368, "Ge80": 2.402}, "bond_angles_degrees": [100.1, 104.2, 106.2, 108.8, 113.8, 121.2]}], "end": [{"atom": "H290", "bonds_angstrom": {"Si91": 1.612, "Si88": 1.646}, "bond_angles_degrees": [130.6]}, {"atom": "Si91", "bonds_angstrom": {"H290": 1.612, "O97": 1.613, "Ge81": 2.361}, "bond_angles_degrees": [106.0, 111.9, 113.5]}, {"atom": "Si88", "bonds_angstrom": {"H290": 1.646, "Si75": 2.345, "Si96": 2.366, "Ge80": 2.408}, "bond_angles_degrees": [89.0, 102.8, 106.6, 112.6, 118.0, 126.3]}]}, "near_atoms_in_HSE06_angstrom": {"start": {"H290": [1.01, -0.66, 0.92], "Si91": [0.25, -1.27, -0.19], "Si88": [-0.92, 0.37, -1.34], "O97": [-0.85, -2.38, 0.35], "O129": [-0.62, -0.56, 2.74], "Si96": [-2.4, 1.35, 0.22], "O107": [-1.76, 1.59, 1.7], "Si175": [-0.87, 1.02, 2.95], "Si75": [0.43, 1.7, -2.74], "Ge81": [1.79, -2.4, -1.54], "O205": [0.56, 1.77, 2.94], "O99": [-3.59, 0.27, 0.45], "Ge80": [-2.33, -1.0, -2.72], "O103": [2.7, 2.18, 1.39], "Si217": [-0.16, -1.99, 3.39], "O272": [1.29, -2.49, 2.81], "Si94": [-1.96, -3.52, -0.1], "O101": [3.28, -3.18, 1.16], "Ge73": [0.4, -3.82, -2.87], "Ge87": [-3.62, 3.05, -1.07], "Si90": [2.86, -3.97, -0.18], "Si119": [2.81, -3.1, 2.71], "Si72": [-0.97, 3.07, -4.07]}, "top, those over 0.1 Å from the start": {"H290": [0.0, 0.0, 0.0], "Si91": [0.35, -1.51, -0.02], "Si88": [-0.99, 0.48, -1.42], "O97": [-0.96, -2.39, 0.31], "Si94": [-2.05, -3.58, -0.11]}, "end, those over 0.1 Å from the start": {"H290": [-0.04, -0.05, -0.25], "Si91": [0.42, -1.56, 0.09], "Si88": [-1.02, 0.53, -1.44], "Si94": [-2.04, -3.59, -0.12]}}, "other_routes_in_r²SCAN": ["Its end relaxed to the start's bonds, or most of the way."], "run_times": ["r²SCAN relaxation in our DFT code (289 atoms): 197 s on 16 vCPUs (AMD EPYC).", "r²SCAN single point with a search for lower states in our DFT code, 4 runs (289 atoms): 241 to 1,011 s each on 32 vCPUs (AMD EPYC, Intel Xeon).", "sketches of the reaction's routes from a model of springs, 2 runs: 3 to 7 s each on 2 vCPUs (AMD EPYC).", "searches for saddles and their ends with a learned potential, and not DFT, 2 runs (289 atoms): 9 to 14 s each on one shared H100.", "r²SCAN single point in our DFT code, 5 runs (289 atoms): 96 to 506 s each on 32 vCPUs (Intel Xeon).", "r²SCAN relaxation of a reaction's end in our DFT code, 7 runs (289 atoms): 150 to 517 s each on 32 vCPUs (AMD EPYC, AMD EPYC 9755, Intel Xeon).", "search of the reaction's routes with the learned potential PET-MAD, 2 runs (289 atoms): 659 to 661 s each on 16 vCPUs (AMD EPYC).", "r²SCAN relaxation of a reaction's end in our DFT code, 2 runs (289 atoms): 21 to 22 s each on one H100.", "r²SCAN elastic band in our DFT code, 2 runs (289 atoms): 2,054 to 2,572 s each on 32 vCPUs (AMD EPYC, Intel Xeon).", "HSE06 relaxation in our DFT code (289 atoms): 642 s on 32 vCPUs (AMD EPYC).", "HSE06 single point with a search for lower states in our DFT code (289 atoms): 87 s on one H200.", "HSE06 relaxation of a reaction's end in our DFT code, 2 runs (289 atoms): 668 to 1,146 s each on 32 vCPUs (AMD EPYC).", "HSE06 elastic band in our DFT code (289 atoms): 400 s on one H100.", "HSE06 single point with a search for lower states in our DFT code, 3 runs (289 atoms): 72 to 96 s each on one H100.", "HISS single point with a search for lower states in our DFT code, 4 runs (289 atoms): 85 to 113 s each on one H100.", "r²SCAN displacements of hydrogen in our DFT code, 3 runs (289 atoms): 365 to 538 s each on 32 vCPUs (AMD EPYC, Intel Xeon)."]}